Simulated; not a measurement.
{"material": "amorphous SiO₂/largely crystalline HfO₂ with an oxide layer of 75% Ta and 25% P", "family": "dipole layers between amorphous silica and largely crystalline hafnia", "design": {"dopant": "Ta", "codopant": "P", "share": 25}, "added_cations_1e14_per_cm2": {"P": 1.81, "Ta": 5.44}, "method": "Learned potentials made this structure. NEP89 quenched the two films, and PET-MAD relaxed them, and then, with every mass set to 25 u, melted the middle of the stack at 5000 K, held it at 3200 K for 4.5 ps, cooled it to 1400 K in 9 ps and then to 100 K, and relaxed it. r²SCAN at 500 eV (PAW, Γ point, dipole correction) then relaxed it for up to 12 steps, towards 0.12 eV/Å. Atoms tagged 0 stayed where the potentials put them, and those tagged 2 moved as one body. The undoped stacks' and crystalline oxides' values were calculated beforehand in the DFT code, with the same PAW files. A threshold shift is the vacuum step of a blank, which is the same stack with a layer of HfO₂, less this stack's. In trials with P alone, no chain of bonds joined the silica to the hafnia in 3 of 16 cells. The shift of such a cell is that of two separate faces with the oxide between them, and not of a bonded gate stack.", "check_against_measurements": "This method missed its check: for six elements, differences between mean shifts were 0.32 V off, where 0.25 was allowed and predicting no change gives 0.44. That supports a large change's direction, and not its size. The other quantities are unchecked.", "limits": "There is no silicon channel, gate metal or fixed charge, and the layer was put at the interface by hand. The potentials have no explicit long-range electrostatics. PET-MAD's energies favour large dipoles more than r²SCAN's do, so it probably exaggerates differences between layers. The slab's free faces can set its gap. The melt's height is fixed by an assumed volume for each oxide, which the added thickness mostly repeats.", "note": "This is one small glass. Its step scatters from glass to glass by 0.6 to 1.2 V, depending on the layer, so only the mean of many is a prediction. A state's shares are as the DFT code divides it among the atoms, and another division would give other shares.", "zero_of_the_shifts": "The blank only adds HfO₂ to HfO₂, which should shift nothing, yet its vacuum step lies 0.26 ± 0.05 V from that of the stack with no layer, for an unknown cause. So the zero of these shifts is unsure by about that much, and those from the blank were mostly more negative than the measured ones. This layer's mean shift is negative from the blank and positive from the stack with no layer, so the calculation doesn't show which way it moves a threshold.", "threshold_shift_of_all_cells_V": {"mean": -0.209, "standard_error": 0.077, "cells": 125, "mean_from_the_stack_with_no_layer": 0.042}, "r2SCAN": {"vacuum_step_hafnia_less_silica_eV": -1.348, "slab_gap_eV": 3.517, "highest_filled_state_shares": {"O": 0.95, "Si": 0.0, "Hf": 0.04, "P": 0.0, "Ta": 0.01}, "lowest_empty_state_shares": {"O": 0.37, "Si": 0.0, "Hf": 0.11, "P": 0.0, "Ta": 0.51}, "threshold_shift_V": -0.327, "largest_force_left_eV_per_angstrom": 0.093, "dopants": {"P": {"effective_coordination_number": 3.97, "oxygen_bond_angstrom": 1.539, "share_of_its_oxygens_on_Si": 0.38, "share_of_its_oxygens_on_Hf": 0.12}, "Ta": {"effective_coordination_number": 5.37, "oxygen_bond_angstrom": 1.968, "share_of_its_oxygens_on_Si": 0.17, "share_of_its_oxygens_on_Hf": 0.59}}, "Si_O_Si_bridges": 43, "oxygens_on_one_Si": 10, "O_O_bonds": 0}, "structure_from_the_learned_potentials": {"cell_angstrom": [10.5, 10.5, 30.0], "elements": "O O O Si O O O Si Si Si O O O O Si O O O O O O O O O O Si Si O O O Si Si O Si O O Si O O O Si Si Si O Si O O Si O O O O O O O O Si O Si O O Si Si O Si O Si Si O Si O O O Hf O O Hf O O Hf O O O Hf O O Hf Hf Hf O O Hf Hf O O O Hf Hf O O O O O O O Hf O Hf Hf Hf O O O O O O O Hf O O Hf O O Hf O Hf O O O Hf Hf O Hf O O O O O O O O Hf Hf O O P O O O Ta O P Ta O O Ta Ta O O O O Ta O O O O Ta O O O O O", "tags": "1001110110101101100000101001101011100010000010100111001000101100001101112212211111121222211122112122221221111212122211112211211111112121122221211111111111111111111111111111", "positions_angstrom": [[7.728, 2.996, 15.708], [8.244, 7.063, 5.172], [1.873, 1.411, 6.992], [3.799, 5.51, 10.712], [7.11, 4.666, 11.346], [2.478, 6.251, 10.167], [1.326, 9.439, 7.261], [6.641, 6.059, 10.563], [9.896, 2.759, 9.616], [7.905, 9.722, 8.468], [7.054, 2.145, 12.301], [9.821, 8.393, 6.451], [8.171, 6.809, 14.413], [3.624, 3.924, 10.492], [4.308, 3.884, 6.381], [0.536, 1.067, 12.99], [5.96, 2.889, 9.887], [9.495, 9.501, 8.798], [7.973, 9.884, 5.257], [5.726, 4.216, 5.658], [7.394, 2.097, 5.525], [3.8, 10.243, 7.486], [7.057, 5.777, 16.799], [7.485, 3.846, 7.574], [7.559, 6.067, 9.251], [7.238, 3.66, 5.961], [0.405, 1.994, 6.741], [0.662, 2.369, 10.583], [8.439, 0.311, 14.043], [1.698, 5.361, 7.728], [6.212, 9.09, 11.127], [2.68, 9.256, 8.108], [5.141, 5.959, 9.945], [2.998, 9.614, 11.215], [8.482, 2.327, 10.295], [7.784, 0.582, 7.587], [1.443, 4.853, 6.197], [3.001, 4.612, 5.686], [2.893, 6.458, 14.033], [8.394, 4.509, 5.183], [8.338, 4.94, 8.432], [3.43, 1.327, 7.381], [1.965, 6.646, 8.667], [0.536, 7.417, 8.724], [7.137, 0.81, 13.219], [4.382, 4.26, 7.985], [9.544, 4.331, 9.364], [0.031, 8.687, 7.853], [7.431, 8.528, 7.429], [2.378, 9.47, 9.71], [4.584, 9.233, 11.066], [6.648, 10.022, 12.378], [0.649, 3.451, 6.104], [0.347, 5.81, 5.394], [6.957, 9.674, 9.784], [4.195, 2.248, 6.294], [9.213, 5.822, 5.709], [9.158, 5.789, 7.336], [7.167, 3.039, 10.969], [9.852, 1.128, 5.861], [2.346, 8.631, 12.4], [1.5, 1.771, 11.864], [8.248, 0.815, 6.033], [3.086, 7.684, 8.048], [8.273, 8.459, 6.014], [10.147, 2.132, 8.136], [1.938, 7.835, 13.793], [4.502, 3.263, 9.294], [3.798, 1.894, 8.853], [9.732, 7.02, 14.905], [0.423, 7.217, 13.773], [6.696, 7.517, 11.307], [9.14, 1.177, 22.552], [5.217, 10.014, 23.253], [10.302, 4.741, 18.653], [3.943, 2.871, 24.45], [5.416, 6.334, 22.94], [10.243, 10.245, 20.487], [9.508, 8.049, 22.132], [0.815, 6.372, 19.414], [2.451, 2.718, 20.637], [1.853, 7.015, 21.027], [7.524, 0.072, 18.8], [2.836, 7.897, 24.196], [2.044, 7.773, 18.36], [1.048, 4.547, 22.757], [5.31, 2.801, 22.91], [7.77, 1.134, 24.088], [0.379, 6.543, 22.74], [2.065, 2.898, 12.921], [9.9, 5.914, 20.884], [6.539, 0.609, 20.484], [2.596, 4.55, 24.059], [3.397, 9.852, 24.645], [8.893, 3.946, 22.261], [7.179, 6.968, 21.934], [10.478, 2.745, 23.017], [3.534, 1.046, 20.31], [6.016, 8.283, 23.742], [6.865, 6.122, 24.437], [3.802, 4.454, 22.414], [6.331, 4.52, 22.533], [2.29, 4.828, 19.241], [8.73, 9.655, 24.05], [1.142, 8.492, 23.287], [9.65, 3.991, 16.577], [5.058, 2.446, 20.794], [5.878, 6.213, 18.491], [8.776, 4.159, 20.184], [7.991, 7.756, 23.611], [4.83, 7.006, 16.647], [9.139, 2.804, 24.569], [0.978, 3.237, 17.013], [1.465, 2.88, 24.622], [1.567, 6.306, 24.501], [1.12, 0.888, 23.081], [4.875, 9.868, 21.115], [8.318, 7.667, 20.381], [7.582, 5.706, 19.58], [4.687, 6.319, 20.525], [10.228, 9.984, 22.488], [3.87, 7.924, 22.538], [2.4, 9.823, 20.243], [3.955, 4.274, 20.29], [6.154, 0.191, 24.828], [3.339, 8.392, 16.86], [7.602, 9.512, 21.109], [5.06, 0.496, 18.845], [4.655, 8.392, 18.692], [3.595, 8.139, 20.488], [9.26, 1.221, 19.236], [7.062, 8.052, 18.768], [7.902, 4.448, 23.935], [10.023, 5.897, 16.013], [6.433, 1.073, 22.523], [7.811, 2.205, 20.346], [6.976, 8.598, 16.205], [6.664, 2.887, 24.418], [9.295, 6.18, 23.947], [3.82, 1.075, 22.574], [4.021, 6.162, 24.459], [0.863, 9.601, 18.822], [2.696, 1.27, 24.221], [2.468, 10.204, 17.486], [5.245, 5.354, 14.525], [6.714, 1.892, 15.816], [6.157, 1.353, 14.447], [5.157, 7.632, 13.881], [9.695, 10.253, 17.664], [6.515, 6.875, 15.424], [10.065, 7.956, 19.174], [4.402, 6.309, 13.692], [1.128, 2.166, 14.495], [5.114, 4.459, 18.728], [2.808, 1.736, 15.481], [9.179, 10.268, 15.783], [1.237, 3.113, 18.945], [4.288, 5.805, 12.235], [0.837, 1.228, 18.797], [10.325, 3.43, 14.725], [4.742, 9.937, 16.502], [3.736, 1.13, 16.964], [7.394, 0.623, 16.457], [3.165, 2.196, 18.415], [10.395, 2.847, 20.428], [9.736, 8.528, 15.55], [6.248, 9.516, 17.823], [5.438, 2.163, 16.614], [8.921, 2.833, 18.128], [2.676, 0.683, 11.529], [0.178, 0.77, 15.482], [2.288, 8.609, 15.16]]}, "structure_after_r2SCAN": {"cell_angstrom": [10.5, 10.5, 30.0], "elements": "O O O Si O O O Si Si Si O O O O Si O O O O O O O O O O Si Si O O O Si Si O Si O O Si O O O Si Si Si O Si O O Si O O O O O O O O Si O Si O O Si Si O Si O Si Si O Si O O O Hf O O Hf O O Hf O O O Hf O O Hf Hf Hf O O Hf Hf O O O Hf Hf O O O O O O O Hf O Hf Hf Hf O O O O O O O Hf O O Hf O O Hf O Hf O O O Hf Hf O Hf O O O O O O O O Hf Hf O O P O O O Ta O P Ta O O Ta Ta O O O O Ta O O O O Ta O O O O O", "tags": "1001110110101101100000101001101011100010000010100111001000101100001101112212211111121222211122112122221221111212122211112211211111112121122221211111111111111111111111111111", "positions_angstrom": [[7.285, 3.376, 15.381], [8.244, 7.063, 5.172], [1.873, 1.411, 6.992], [3.734, 5.492, 10.746], [7.092, 4.734, 11.321], [2.431, 6.232, 10.166], [1.326, 9.439, 7.261], [6.602, 6.111, 10.533], [9.87, 2.775, 9.597], [7.905, 9.722, 8.468], [6.853, 2.241, 12.19], [9.821, 8.393, 6.451], [7.851, 7.269, 14.308], [3.609, 3.907, 10.494], [4.308, 3.884, 6.381], [0.389, 1.185, 12.955], [5.975, 2.974, 9.785], [9.495, 9.501, 8.798], [7.973, 9.884, 5.257], [5.726, 4.216, 5.658], [7.394, 2.097, 5.525], [3.8, 10.243, 7.486], [6.698, 6.253, 16.71], [7.485, 3.846, 7.574], [7.498, 6.066, 9.204], [7.238, 3.66, 5.961], [0.405, 1.994, 6.741], [0.637, 2.373, 10.522], [8.13, 0.541, 13.945], [1.698, 5.361, 7.728], [6.102, 9.136, 11.064], [2.68, 9.256, 8.108], [5.073, 5.988, 10.009], [2.911, 9.71, 11.162], [8.46, 2.375, 10.305], [7.784, 0.582, 7.587], [1.443, 4.853, 6.197], [3.001, 4.612, 5.686], [2.601, 6.68, 13.933], [8.394, 4.509, 5.183], [8.338, 4.94, 8.432], [3.43, 1.327, 7.381], [1.965, 6.646, 8.667], [0.536, 7.417, 8.724], [6.817, 0.944, 13.117], [4.382, 4.26, 7.985], [9.539, 4.353, 9.365], [0.031, 8.687, 7.853], [7.431, 8.528, 7.429], [2.296, 9.561, 9.667], [4.474, 9.25, 10.956], [6.412, 10.109, 12.321], [0.649, 3.451, 6.104], [0.347, 5.81, 5.394], [6.924, 9.71, 9.762], [4.195, 2.248, 6.294], [9.213, 5.822, 5.709], [9.158, 5.789, 7.336], [7.133, 3.124, 10.903], [9.852, 1.128, 5.861], [2.173, 8.75, 12.284], [1.414, 1.84, 11.853], [8.248, 0.815, 6.033], [3.086, 7.684, 8.048], [8.273, 8.459, 6.014], [10.147, 2.132, 8.136], [1.663, 8.054, 13.676], [4.481, 3.274, 9.282], [3.798, 1.894, 8.853], [9.423, 7.428, 14.789], [0.114, 7.534, 13.645], [6.635, 7.581, 11.255], [8.539, 1.759, 22.371], [4.616, 10.596, 23.072], [9.75, 5.216, 18.528], [3.342, 3.453, 24.27], [4.815, 6.916, 22.759], [9.729, 10.763, 20.323], [8.918, 8.626, 21.964], [0.281, 6.872, 19.257], [1.86, 3.273, 20.467], [1.294, 7.521, 20.88], [6.958, 0.607, 18.628], [2.235, 8.479, 24.016], [1.614, 8.276, 18.294], [0.447, 5.129, 22.577], [4.709, 3.383, 22.729], [7.169, 1.716, 23.908], [-0.222, 7.125, 22.559], [1.839, 3.082, 12.828], [9.335, 6.477, 20.716], [5.964, 1.181, 20.296], [1.995, 5.132, 23.879], [2.796, 10.434, 24.465], [8.297, 4.523, 22.084], [6.586, 7.559, 21.746], [9.877, 3.327, 22.836], [2.945, 1.608, 20.162], [5.414, 8.864, 23.561], [6.264, 6.704, 24.257], [3.201, 5.036, 22.234], [5.73, 5.102, 22.352], [1.74, 5.34, 19.032], [8.129, 10.237, 23.87], [0.541, 9.074, 23.107], [9.207, 4.362, 16.279], [4.472, 3.015, 20.616], [5.402, 6.694, 18.348], [8.24, 4.691, 20.043], [7.39, 8.338, 23.431], [4.514, 7.596, 16.523], [8.538, 3.386, 24.389], [0.528, 3.75, 16.824], [0.864, 3.462, 24.442], [0.966, 6.888, 24.32], [0.519, 1.47, 22.901], [4.316, 10.454, 20.938], [7.796, 8.201, 20.226], [7.039, 6.215, 19.466], [4.138, 6.861, 20.33], [9.626, 10.566, 22.308], [3.269, 8.506, 22.358], [1.865, 10.361, 20.103], [3.381, 4.824, 20.103], [5.553, 0.773, 24.647], [2.914, 8.895, 16.77], [7.077, 10.104, 20.922], [4.507, 1.061, 18.652], [4.179, 8.969, 18.558], [3.04, 8.671, 20.302], [8.731, 1.712, 19.093], [6.578, 8.54, 18.599], [7.301, 5.03, 23.755], [9.683, 6.273, 15.864], [5.832, 1.655, 22.343], [7.239, 2.786, 20.088], [6.668, 9.085, 16.053], [6.063, 3.469, 24.238], [8.694, 6.762, 23.767], [3.219, 1.657, 22.394], [3.42, 6.744, 24.278], [0.375, 10.104, 18.679], [2.094, 1.852, 24.04], [2.016, 10.684, 17.322], [4.913, 5.664, 14.661], [6.302, 2.254, 15.567], [5.772, 1.556, 14.256], [4.878, 7.818, 13.669], [9.175, 10.691, 17.592], [6.189, 7.331, 15.318], [9.57, 8.47, 19.011], [4.118, 6.48, 13.664], [0.765, 2.49, 14.379], [4.548, 4.986, 18.536], [2.396, 2.211, 15.413], [8.793, 10.614, 15.705], [0.661, 3.624, 18.76], [4.082, 5.752, 12.304], [0.337, 1.725, 18.634], [9.939, 3.769, 14.464], [4.31, 10.404, 16.338], [3.332, 1.628, 16.903], [7.013, 1.059, 16.293], [2.644, 2.736, 18.266], [9.818, 3.331, 20.276], [9.49, 8.902, 15.497], [5.796, 9.986, 17.63], [5.029, 2.579, 16.349], [8.564, 3.201, 17.824], [2.619, 0.77, 11.549], [-0.244, 1.193, 15.439], [1.979, 8.884, 15.012]]}, "run_times": ["melt and quench of 2 cells with the learned potential PET-MAD, 64 runs (172 atoms): 3,131 to 8,071 s each on 4 vCPUs (AMD EPYC).", "r²SCAN relaxation, 128 runs (172 atoms): 114 to 1,486 s each on 16 vCPUs (AMD EPYC, Intel Xeon).", "HSE06 single point, 4 runs (172 atoms): 612 to 1,026 s each on 16 vCPUs (AMD EPYC, Intel Xeon)."]}